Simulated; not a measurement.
{"formula": "Pt7Zn12", "space_group": "Pbam", "property": "relaxed structure and formation energy", "method": {"name": "r²SCAN", "program": "our DFT code", "known_error": "On alloys and other crystals with few anions or none in our tests, it missed measured formation enthalpies by 0.05 eV per atom and volumes by 1.5% on average. Its competing phases and elements may have used any of our builds. Put on one zero, their energies agreed within 0.13 meV per atom in nine of ten, but about one magnetic run in fifty ended in another state."}, "notes": ["A learned potential took the relaxation's first steps, and DFT finished it. No distortion of lower symmetry was looked for, except any that an order of spins or orbitals brings, so the crystal may be unstable against one.", "The values with spin–orbit coupling rest on a further run, with no atom moved. All the others leave it out. In our tests on six compounds, our DFT code and VASP differed by 0.01 eV per atom on average in the coupling's effect on the formation energy.", "The hull is built from a list of measured and predicted phases of these elements, in the same method. Most of those were relaxed by a learned potential and then loosely by DFT, which in a few left the potential's cell as it was.", "In our tests the cohesive energies of 22 transition metals missed by 0.4 eV per atom on average, and a compound carries its elements' errors in proportion.", "The states at the Fermi level are averaged over about 0.1 eV.", "A label such as Pt1 counts that element's sites, in the structure's order.", "The formation energy is relative to fcc Pt and hcp Zn.", "Our list of phases has no other structure of this formula, so none was compared."], "values": {"formation_energy_eV_per_atom": -0.542, "energy_above_hull_meV_per_atom": 1, "cohesive_energy_eV_per_atom": 3.56, "band_gap_eV": 0.0, "states_at_fermi_level_per_eV_per_atom": 0.23, "unenhanced_sommerfeld_coefficient_mJ_per_K2_per_mol_of_atoms": 0.55, "density_g_per_cm3": 12.85, "volume_Å3_per_atom": 14.63, "magnetic_order": "none", "formation_energy_with_spin_orbit_eV_per_atom": -0.517, "band_gap_with_spin_orbit_eV": 0.0, "states_at_fermi_level_with_spin_orbit_per_eV_per_atom": 0.25, "dimensions_of_bonding": 3, "is_polar": false, "nearest_neighbours_Å": {"Pt–Zn": 2.59, "Zn–Zn": 2.59}, "neighbours": {"Pt1": "8 Zn (4 at 2.61 and 4 at 2.62 Å) and 2 Pt at 2.77 Å", "Pt2 and Pt4": "10 Zn at 2.59 to 2.88 Å and 2 Pt at 2.77 Å", "Pt3": "10 Zn (8 at 2.63 to 2.66 and 2 at 3.04 Å) and 2 Pt at 2.77 Å", "Zn1": "6 Pt (2 at 2.62, 2 at 2.65 and 2 at 2.74 Å) and 5 Zn (1 at 2.65, 1 at 2.68 and 3 at 2.77 Å)", "Zn2": "6 Zn (5 at 2.63 to 2.88 and 1 at 3.24 Å) and 6 Pt (2 at 2.66, 2 at 2.67 and 2 at 2.88 Å)", "Zn3 and Zn4": "5 Zn at 2.59 to 2.77 Å and 6 Pt at 2.61 to 2.77 Å", "Zn5": "6 Zn (5 at 2.60 to 2.83 and 1 at 3.24 Å) and 6 Pt (2 at 2.63, 2 at 2.66 and 2 at 3.04 Å)", "Zn6": "4 Pt at 2.59 Å and 6 Zn at 2.72 to 2.88 Å"}, "lowest_mixture_of_other_formulas": [{"formula": "Pt29Zn49", "space_group": "Amm2", "share_of_atoms": 0.972, "formation_energy_eV_per_atom": -0.546, "structure_is_from": "the Materials Project"}, {"formula": "PtZn3", "space_group": "I4/mmm", "share_of_atoms": 0.028, "formation_energy_eV_per_atom": -0.441, "structure_is_from": "the Materials Project"}], "energy_above_that_mixture_meV_per_atom": 1}, "measured": ["Measured at an unlisted temperature: a = 6.940 Å, b = 28.790 Å and c = 2.760 Å (Carl and Schubert, Journal of the Less-Common Metals 19, 279, 1969; COD 1523368). The relaxed volume is 0.8% larger. In the measured cell, the relaxed fractional coordinates put every atom within 0.13 Å of its measured place.", "Measured: volume 14.51 Å³/atom (diffraction)."], "structure": {"cell": {"a": 6.953, "b": 28.817, "c": 2.774}, "sites": [["Pt", "2a", 0, 0, 0], ["Pt", "4g", 0.0058, 0.1442, 0], ["Pt", "4g", 0.0381, 0.7188, 0], ["Pt", "4g", 0.0369, 0.5675, 0], ["Zn", "4h", 0.1236, 0.0713, 0.5], ["Zn", "4h", 0.1309, 0.6433, 0.5], ["Zn", "4h", 0.1399, 0.216, 0.5], ["Zn", "4h", 0.183, 0.492, 0.5], ["Zn", "4h", 0.2278, 0.8006, 0.5], ["Zn", "4h", 0.2547, 0.8986, 0.5]], "relaxed_in": "r²SCAN", "before_relaxation": {"source": "a measured one from the Crystallography Open Database", "space_group": "Pbam", "cell": {"a": 6.94, "b": 28.79, "c": 2.76}, "sites": [["Pt", "2a", 0, 0, 0], ["Pt", "4g", 0.008, 0.146, 0], ["Pt", "4g", 0.038, 0.72, 0], ["Pt", "4g", 0.041, 0.569, 0], ["Zn", "4h", 0.123, 0.07, 0.5], ["Zn", "4h", 0.125, 0.639, 0.5], ["Zn", "4h", 0.134, 0.218, 0.5], ["Zn", "4h", 0.187, 0.491, 0.5], ["Zn", "4h", 0.236, 0.801, 0.5], ["Zn", "4h", 0.244, 0.902, 0.5]]}}, "notes_on_the_results": {"notes": ["The relaxed crystal is itself among the listed phases, one from the Materials Project, and the Materials Project or the COD lists a sample in its space group.", "No lower state came from starting with parallel spins."]}, "run_times": {"relaxation_and_ground_state": ["The learned potential PET-MAD, first guess at the structure, which DFT may not use (38 atoms): 21 s on 4 vCPUs (AMD EPYC).", "Our DFT code, r²SCAN single point, 5 runs (38 atoms): from 18 s (60 k-points, light settings) to 46 s (168 k-points) on 16 vCPUs (AMD EPYC), summing to 2.2 min.", "Our DFT code, r²SCAN relaxation (38 atoms, 72 k-points, 5 steps): 39 s on 16 vCPUs (AMD EPYC).", "Our DFT code, r²SCAN single point with band energies (38 atoms, 80 k-points, bands at 94 k-points): 64 s on 16 vCPUs (AMD EPYC).", "Our DFT code, r²SCAN single point with density of states (38 atoms, 42 k-points, 336-point k-mesh for the density of states): 59 s on 16 vCPUs (AMD EPYC).", "Our DFT code, r²SCAN+SOC single point with density of states (38 atoms, 42 k-points, 336-point k-mesh for the density of states): 2.9 min on 16 vCPUs (AMD EPYC).", "Together these used 2.1 vCPU-hours."]}}